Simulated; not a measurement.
{"what": "the Hf 4f and O 1s XPS lines at a defect", "defect": "a vacancy of O", "place": "3.2 Å into the amorphous HfO₂ from interface 1, monolayer WS₂ under amorphous HfO₂", "stack": "amorphous HfO₂ on monolayer WS₂", "series": ["XPS lines: the O vacancy in a stack of amorphous HfO₂ on monolayer WS₂, by its depth at interface 1, monolayer WS₂ under amorphous HfO₂"], "model": "The clean cell has 198 atoms and is 12.7 × 11.0 Å in the plane. It repeats 6 Å of monolayer WS₂ and 13 Å of amorphous HfO₂, with no vacuum. The periodic stack alternates unstrained monolayer WS₂ with amorphous HfO₂, whose outermost O atoms are 11 Å apart, across van der Waals gaps. One S atom has a weak bond of 2.9 Å to an exposed Hf. The oxide's faces have 2.9 hydroxyl groups per nm². The oxide was melted and quenched alone, between flat walls, on the learned potential NEP89, and then annealed on the learned potential PET-MAD, while a restraint kept the film from polarising along the normal. This one was chosen from 8 that r²SCAN+rVV10 relaxed, by their energies, gaps, built-in fields and odd coordinations. It was made with Mo, of which W then replaced all. r²SCAN+rVV10 aged it by keeping whichever of 294 local disturbances lowered it without ordering the glass further, and relaxed its atoms and its period. It is one model of many possible local structures.", "method": "XPS binding energies by ΔSCF in VASP 6.6.1, with plane waves to 420 eV and PAW potentials, in the screened hybrid HSE06, the meta-GGA r²SCAN and the GGA PBEsol, each self-consistent. A binding energy is the total energy with one core electron taken from one atom, less the ground state's, with the atoms held. The valence electrons relax about the hole. The hole is spherical and has no spin, and the other core electrons are frozen, so there are no multiplets, spin–orbit splittings, satellites or widths. The structures were relaxed beforehand in our DFT code's HSE06 with D3(BJ). The runs have the one k-point (¼, ¼, ¼). The electron leaves the cell, and the hole's periodic images are removed by this study's own solution of Komsa and Pasquarello's model, with the layers' calculated optical permittivities. That leaves a lone hole at its nearest interface, with the thick layer on each side going on for ever, and with any layer of under 8.5 Å between them as it is. No layer has free carriers. That model has 0.9 Å of vacuum on each side of the monolayer, which best fitted the calculated potential about holes in such stacks. The defect has the lowest form that a search found near its site, from starts that were built by rule or proposed by learned potentials. It's named as it was built, and its bonds show what it became. Only a few of the added and near atoms have a hole. Most near ones were picked for a bond to an added atom or for the largest change of their potential in our DFT code, so they aren't typical. Each charge has the spin that a search for lower electronic states found in our DFT code, and keeps it with the hole. Of the charges that stayed at the defect, those given are up to three that HSE06 has lowest as the Fermi level crosses the gap of monolayer WS₂, with the one at its top, and the neutral one of a bare O vacancy. None under −4 was tried, and those over +4 only for some impurities and added protons. The defect's own images are removed by that model too, with static permittivities, and its cell is lined up with the clean stack at the far atoms. The PAW files are H, Hf_sv_GW, O, S_GW and W_sv_GW. VASP's warning from BRMIX comes once, as a charged cell's run starts from neutral atoms' densities, and is harmless there. Where mixing didn't settle, a run went on by direct minimisation, and any error from FEXCP is that first try's.", "known_errors": "Against measurements, this study's HSE06 values (r²SCAN's at metals) were off on average by 0.32 eV (28.4%) in 55 shifts of atoms at interfaces or defects (with the right sign in 50 of the 51 of 0.3 eV or more), 0.33 eV (12.1%) in 16 shifts between layers (with the right sign in 16 of the 16 of 0.3 eV or more) and 0.42 eV (42% of a typical shift of 1 eV) in 38 lines counted from another element's or from a metal's Fermi level. Our marks are 25% with nine right signs in ten for each of the first two groups, and 0.5 eV for the third. By those, the first misses. Without GeO₂'s values, whose miss led us to change Ge's PAW file, the first group was 0.29 eV (26.6%) off, and the first misses. 49 more measured values have no calculated one. A measured peak's assignment to a bonding is itself often inferred, and some were measured on another shell, as Ga's and Ge's 3d. Of the shifts in the first two groups, O's 12 were 0.50 eV (32.1%) off. As a test of the frozen core, HSE06's shifts between gas molecules were set against all-electron ΔSCF in PySCF: Hf 4f was, on average over 3 shifts, 0.29 eV (21%) too large; O 1s was, on average over 15 shifts, 0.02 eV (1%) off. In r²SCAN, a cell of twice the area moved six shifts in three clean stacks by up to 0.04 eV (4% of a shift of 1 eV), and a 4 × 4 mesh of k-points by up to 0.01. A shift between two layers includes this model's interface dipole. Its error can only be judged from the band offsets, which have the functional's own error too. Over this study's defects the size checks average 0.02, 0.03 and 0.07 eV at charges 0, ±1 and ±2 (about 9, 3 and 6% of the initial-state changes), though far-reaching forms have none. At ±3 and ±4, where few have one, the correction for the defect's images averages 0.4 eV (25%). No higher charge has one, so those are the least sure. ", "notes": ["An unpaired electron splits the lines of the atoms that it lies on, and the values are of the mean."], "conventions": "A shift is positive where the binding energy is higher, and counts from a layer's mean line in the clean stack: Hf 4f and O 1s from that of the amorphous HfO₂. A mean line is that of the layer's regular inner atoms, with their mean initial state and the mean screening of up to three of them. A shift's initial-state part is that of the core's Kohn–Sham level in the ground state, and its final-state part is the rest, which comes from how the hole is screened. Each binding energy is calculated as a difference from the same line in a gas, and put on an absolute scale by the measured O 1s at 539.9 eV in H₂O (as given in Huang, J. Chem. Theory Comput., 20, 7990, 2024). A shift uses no measured value. The valence edge of monolayer WS₂ is the lone sheet's, at the layer's middle in the clean stack, in each functional's own bands, and a crystal's includes spin–orbit coupling. Its distance from this cell's last filled level is our DFT code's, with r²SCAN's for PBEsol. A measurement from the Fermi level is higher by that level's height over the edge. An IAO charge is an atom's charge in our DFT code's intrinsic atomic orbitals, in HSE06, without the hole. Atoms keep their numbers in the clean stack. A depth counts from the plane that divides two layers, which an interface's own atoms can lie on either side of. Interface 1 is monolayer WS₂ under amorphous HfO₂. Interface 2 is monolayer WS₂ over amorphous HfO₂. Added atoms follow the last. A change is an atom's binding energy with the defect, less its own in the clean stack. Places in Å count from the defect's centre, with z across the layers. A size check is what a cell of twice the area, relaxed again, would add to a line's initial-state part, going by the potential at that atom in our DFT code's HSE06. The values don't include it.", "mean_lines_of_the_clean_stack": [{"line": "Hf 4f", "layer": "amorphous HfO₂", "inner_atoms": 26, "of_which_a_hole_counts_in_the_mean": 3, "shift_eV": "the zero", "Hf 4f binding energy from the valence edge of monolayer WS₂, less that of gaseous HfF₄ from the vacuum, eV": {"HSE06": -10.35, "r²SCAN": -10.0, "PBEsol": -9.82}, "standard_deviation_of_their_initial_state_shifts_in_PBEsol_eV": 0.25, "slope_of_the_layer's_initial_state_shifts_along_z_in_PBEsol_eV_per_nm": 0.07, "part of the line that is screening by the other layers, in the continuum model, eV": 0.0}, {"line": "O 1s", "layer": "amorphous HfO₂", "inner_atoms": 63, "of_which_a_hole_counts_in_the_mean": 3, "shift_eV": "the zero", "O 1s binding energy from the valence edge of monolayer WS₂, eV": {"HSE06": 528.76, "r²SCAN": 529.04, "PBEsol": 529.35}, "standard_deviation_of_their_initial_state_shifts_in_PBEsol_eV": 0.26, "slope_of_the_layer's_initial_state_shifts_along_z_in_PBEsol_eV_per_nm": 0.07, "part of the line that is screening by the other layers, in the continuum model, eV": 0.0}], "the_same_atoms_in_the_clean_stack": [{"atom": "Hf83", "place": "5.0 Å into the amorphous HfO₂ from interface 1", "bonds_angstrom": {"O166": 1.987, "O145": 2.029, "O153": 2.084, "O108": 2.09, "O148": 2.114, "O129": 2.2}, "iao_charge": 1.56, "Hf 4f shift, eV": {"HSE06": -0.11, "r²SCAN": -0.11, "PBEsol": -0.09}, "parts_of_PBEsol's_shift_eV": {"initial_state": -0.14, "final_state": 0.05}}, {"atom": "O160", "place": "1.1 Å into the amorphous HfO₂ from interface 1", "bonds_angstrom": {"Hf69": 1.962, "Hf75": 2.0}, "bond_angles_degrees": [103], "iao_charge": -0.78, "O 1s shift, eV": {"HSE06": -1.04, "r²SCAN": -0.99, "PBEsol": -0.95}, "parts_of_PBEsol's_shift_eV": {"initial_state": -0.69, "final_state": -0.26}}, {"atom": "O129", "place": "4.2 Å into the amorphous HfO₂ from interface 1", "bonds_angstrom": {"Hf86": 2.018, "Hf69": 2.036, "Hf83": 2.2}, "bond_angles_degrees": [100, 109, 148], "iao_charge": -0.77, "O 1s shift, eV": {"HSE06": -0.08, "r²SCAN": -0.06, "PBEsol": -0.06}, "parts_of_PBEsol's_shift_eV": {"initial_state": -0.05, "final_state": -0.01}}], "with_the_defect": [{"charge": "+2", "net_spin_moment_mu_B": 0, "Fermi levels at which our DFT code's HSE06 has it lowest of the charges that stayed at the defect, in eV over the valence edge of monolayer WS₂ where that layer comes nearest, in a gap of 2.07 eV": [0.0, 1.68], "place": "3.2 Å into the amorphous HfO₂ from interface 1", "atoms_with_a_hole": [{"atom": "Hf83", "which": "2.2 Å from the defect's centre", "place": "5.2 Å into the amorphous HfO₂ from interface 1", "bonds_angstrom": {"O145": 1.895, "O153": 2.02, "O108": 2.046, "O148": 2.057, "O129": 2.122}, "iao_charge": 1.53, "Hf 4f shift, eV": {"HSE06": 0.74, "r²SCAN": 0.66, "PBEsol": 0.61}, "parts_of_PBEsol's_shift_eV": {"initial_state": 0.61, "final_state": 0.0}, "change_eV": {"HSE06": 0.85, "r²SCAN": 0.77, "PBEsol": 0.7}, "parts_of_PBEsol's_change_eV": {"initial_state": 0.75, "final_state": -0.05}, "size_check_eV": 0.03}, {"atom": "O160", "which": "2.3 Å from the defect's centre", "place": "1.2 Å into the amorphous HfO₂ from interface 1", "bonds_angstrom": {"Hf69": 1.908, "Hf75": 1.971}, "bond_angles_degrees": [122], "iao_charge": -0.72, "O 1s shift, eV": {"HSE06": -0.01, "r²SCAN": -0.01, "PBEsol": -0.06}, "parts_of_PBEsol's_shift_eV": {"initial_state": 0.14, "final_state": -0.2}, "change_eV": {"HSE06": 1.03, "r²SCAN": 0.98, "PBEsol": 0.89}, "parts_of_PBEsol's_change_eV": {"initial_state": 0.83, "final_state": 0.06}, "size_check_eV": -0.02}, {"atom": "O129", "which": "2.2 Å from the defect's centre", "place": "4.1 Å into the amorphous HfO₂ from interface 1", "bonds_angstrom": {"Hf69": 2.019, "Hf83": 2.122, "Hf86": 2.204}, "bond_angles_degrees": [95, 129, 133], "iao_charge": -0.79, "O 1s shift, eV": {"HSE06": 0.84, "r²SCAN": 0.81, "PBEsol": 0.73}, "parts_of_PBEsol's_shift_eV": {"initial_state": 0.83, "final_state": -0.1}, "change_eV": {"HSE06": 0.91, "r²SCAN": 0.87, "PBEsol": 0.79}, "parts_of_PBEsol's_change_eV": {"initial_state": 0.88, "final_state": -0.09}, "size_check_eV": 0.03}], "near_atoms_angstrom": {"Hf75": [0.05, 1.92, -0.93], "Hf83": [0.11, -0.63, 2.08], "O129": [1.88, -0.79, 0.91], "O160": [1.17, 0.64, -1.94], "O148": [-0.6, -2.2, 0.96], "Hf69": [2.26, -0.67, -1.06], "O128": [-1.69, 1.47, -1.66], "O190": [0.93, -2.3, -1.32], "O95": [1.87, 2.09, 0.25], "O127": [-1.73, -1.34, -2.0], "O108": [0.73, 1.19, 2.78], "Hf89": [-1.05, -2.81, -0.96], "O143": [-0.49, 3.17, 0.62], "O126": [-3.24, -0.4, 0.15], "O153": [-1.7, -0.36, 2.93], "Hf70": [-3.02, 0.09, -1.75], "O132": [-2.6, 2.08, 1.34]}, "PBEsol's initial-state changes of the near atoms' lines, with no hole, eV": {"Hf75 4f": 0.71, "Hf83 4f": 0.75, "O129 1s": 0.88, "O160 1s": 0.83, "O148 1s": 0.67, "Hf69 4f": 0.31, "O128 1s": 0.43, "O190 1s": 0.44, "O95 1s": 0.66, "O127 1s": 0.47, "O108 1s": 0.51, "Hf89 4f": 0.35, "O143 1s": 0.42, "O126 1s": 0.28, "O153 1s": 0.42, "Hf70 4f": 0.39, "O132 1s": 0.25}}, {"charge": "+1", "net_spin_moment_mu_B": 1, "hirshfeld_spins_in_dft's_HSE06": {"Hf75": 0.33, "Hf83": 0.35}, "Fermi levels at which our DFT code's HSE06 has it lowest of the charges that stayed at the defect, in eV over the valence edge of monolayer WS₂ where that layer comes nearest, in a gap of 2.07 eV": [1.69, 2.07], "place": "3.2 Å into the amorphous HfO₂ from interface 1", "atoms_with_a_hole": [{"atom": "Hf83", "which": "2.0 Å from the defect's centre", "place": "5.1 Å into the amorphous HfO₂ from interface 1", "bonds_angstrom": {"O145": 1.989, "O153": 2.031, "O108": 2.056, "O148": 2.086, "O129": 2.178, "Hf75": 3.561}, "iao_charge": 1.38, "Hf 4f shift, eV": {"HSE06": 0.08, "r²SCAN": 0.07, "PBEsol": 0.12}, "parts_of_PBEsol's_shift_eV": {"initial_state": 0.35, "final_state": -0.23}, "change_eV": {"HSE06": 0.18, "r²SCAN": 0.17, "PBEsol": 0.21}, "parts_of_PBEsol's_change_eV": {"initial_state": 0.49, "final_state": -0.28}, "size_check_eV": 0.04}, {"atom": "O160", "which": "2.4 Å from the defect's centre", "place": "1.2 Å into the amorphous HfO₂ from interface 1", "bonds_angstrom": {"Hf69": 1.918, "Hf75": 1.975}, "bond_angles_degrees": [116], "iao_charge": -0.73, "O 1s shift, eV": {"HSE06": -0.45, "r²SCAN": -0.43, "PBEsol": -0.44}, "parts_of_PBEsol's_shift_eV": {"initial_state": -0.18, "final_state": -0.26}, "change_eV": {"HSE06": 0.59, "r²SCAN": 0.57, "PBEsol": 0.52}, "parts_of_PBEsol's_change_eV": {"initial_state": 0.51, "final_state": 0.01}, "size_check_eV": 0.02}, {"atom": "O129", "which": "2.4 Å from the defect's centre", "place": "4.1 Å into the amorphous HfO₂ from interface 1", "bonds_angstrom": {"Hf69": 2.004, "Hf86": 2.105, "Hf83": 2.178}, "bond_angles_degrees": [98, 124, 136], "iao_charge": -0.77, "O 1s shift, eV": {"HSE06": 0.39, "r²SCAN": 0.39, "PBEsol": 0.35}, "parts_of_PBEsol's_shift_eV": {"initial_state": 0.46, "final_state": -0.11}, "change_eV": {"HSE06": 0.47, "r²SCAN": 0.45, "PBEsol": 0.4}, "parts_of_PBEsol's_change_eV": {"initial_state": 0.51, "final_state": -0.11}, "size_check_eV": 0.02}], "near_atoms_angstrom": {"Hf75": [0.0, 1.74, -0.8], "Hf83": [0.09, -0.54, 1.93], "O129": [1.99, -0.86, 0.92], "O160": [1.23, 0.7, -1.94], "O148": [-0.6, -2.25, 0.95], "Hf69": [2.23, -0.68, -1.07], "O128": [-1.67, 1.45, -1.75], "O95": [1.91, 2.07, 0.32], "O190": [0.92, -2.33, -1.35], "O127": [-1.76, -1.39, -2.03], "O108": [0.77, 1.18, 2.82], "Hf89": [-1.05, -2.83, -0.96], "O143": [-0.47, 3.17, 0.67], "O126": [-3.26, -0.4, 0.14], "O153": [-1.69, -0.34, 2.9], "Hf70": [-3.01, 0.07, -1.75], "O132": [-2.61, 2.1, 1.33]}, "PBEsol's initial-state changes of the near atoms' lines, with no hole, eV": {"Hf75 4f": 0.48, "Hf83 4f": 0.49, "O129 1s": 0.51, "O160 1s": 0.51, "O148 1s": 0.36, "Hf69 4f": 0.07, "O128 1s": 0.25, "O95 1s": 0.3, "O190 1s": 0.25, "O127 1s": 0.27, "O108 1s": 0.25, "Hf89 4f": 0.17, "O143 1s": 0.18, "O126 1s": 0.15, "O153 1s": 0.25, "Hf70 4f": 0.2, "O132 1s": 0.1}}, {"charge": "0", "net_spin_moment_mu_B": 0, "Fermi levels at which our DFT code's HSE06 has it lowest of the charges that stayed at the defect, in eV over the valence edge of monolayer WS₂ where that layer comes nearest, in a gap of 2.07 eV": "none", "place": "3.2 Å into the amorphous HfO₂ from interface 1", "atoms_with_a_hole": [{"atom": "Hf83", "which": "1.9 Å from the defect's centre", "place": "5.0 Å into the amorphous HfO₂ from interface 1", "bonds_angstrom": {"O108": 2.071, "O153": 2.075, "O145": 2.082, "O148": 2.092, "O129": 2.173, "Hf75": 3.423}, "iao_charge": 1.27, "Hf 4f shift, eV": {"HSE06": -0.6, "r²SCAN": -0.57, "PBEsol": -0.41}, "parts_of_PBEsol's_shift_eV": {"initial_state": 0.06, "final_state": -0.47}, "change_eV": {"HSE06": -0.49, "r²SCAN": -0.46, "PBEsol": -0.31}, "parts_of_PBEsol's_change_eV": {"initial_state": 0.2, "final_state": -0.51}, "size_check_eV": 0.02}, {"atom": "O160", "which": "2.5 Å from the defect's centre", "place": "1.1 Å into the amorphous HfO₂ from interface 1", "bonds_angstrom": {"Hf69": 1.939, "Hf75": 1.985}, "bond_angles_degrees": [107], "iao_charge": -0.75, "O 1s shift, eV": {"HSE06": -1.06, "r²SCAN": -0.99, "PBEsol": -0.94}, "parts_of_PBEsol's_shift_eV": {"initial_state": -0.54, "final_state": -0.4}, "change_eV": {"HSE06": -0.01, "r²SCAN": 0.0, "PBEsol": 0.02}, "parts_of_PBEsol's_change_eV": {"initial_state": 0.15, "final_state": -0.13}, "size_check_eV": 0.03}, {"atom": "O129", "which": "2.5 Å from the defect's centre", "place": "4.1 Å into the amorphous HfO₂ from interface 1", "bonds_angstrom": {"Hf69": 2.014, "Hf86": 2.036, "Hf83": 2.173}, "bond_angles_degrees": [101, 112, 144], "iao_charge": -0.74, "O 1s shift, eV": {"HSE06": -0.02, "r²SCAN": 0.0, "PBEsol": 0.0}, "parts_of_PBEsol's_shift_eV": {"initial_state": 0.19, "final_state": -0.19}, "change_eV": {"HSE06": 0.06, "r²SCAN": 0.06, "PBEsol": 0.06}, "parts_of_PBEsol's_change_eV": {"initial_state": 0.24, "final_state": -0.18}, "size_check_eV": 0.01}], "near_atoms_angstrom": {"Hf75": [-0.02, 1.68, -0.8], "Hf83": [0.11, -0.51, 1.83], "Hf69": [2.11, -0.62, -1.01], "O129": [2.07, -0.91, 0.98], "O160": [1.31, 0.84, -2.01], "O148": [-0.61, -2.28, 0.98], "O190": [0.88, -2.31, -1.37], "O128": [-1.67, 1.43, -1.82], "O95": [1.94, 2.08, 0.32], "Hf89": [-1.06, -2.8, -0.95], "O127": [-1.85, -1.45, -2.09], "O108": [0.78, 1.18, 2.82], "O143": [-0.48, 3.16, 0.65], "O126": [-3.28, -0.41, 0.14], "O153": [-1.68, -0.32, 2.87], "Hf70": [-3.02, 0.06, -1.75], "O132": [-2.63, 2.1, 1.31]}, "PBEsol's initial-state changes of the near atoms' lines, with no hole, eV": {"Hf75 4f": 0.13, "Hf83 4f": 0.2, "Hf69 4f": -0.18, "O129 1s": 0.24, "O160 1s": 0.15, "O148 1s": 0.18, "O190 1s": 0.11, "O128 1s": 0.12, "O95 1s": 0.1, "Hf89 4f": 0.04, "O127 1s": 0.11, "O108 1s": 0.07, "O143 1s": 0.06, "O126 1s": 0.06, "O153 1s": 0.05, "Hf70 4f": 0.04, "O132 1s": 0.02}}], "agreement_of_the_functionals_on_the_changes": {"margin": 0.1, "all methods": {"on_each_atom's_sign": {"agree": 7, "disagree": 0, "too_close_to_tell": 2}, "on_each_pair's_order": {"agree": 33, "disagree": 0, "too_close_to_tell": 3}}, "r²SCAN against HSE06": {"on_each_atom's_sign": {"agree": 7, "disagree": 0, "too_close_to_tell": 2}, "on_each_pair's_order": {"agree": 34, "disagree": 0, "too_close_to_tell": 2}, "mean_difference": -0.02, "mean_absolute_difference_as_percent_of_the_mean_size": 5.7, "mean_absolute_difference_in_changes_between_atoms_as_percent_of_their_mean_size": 6.6}, "PBEsol against HSE06": {"on_each_atom's_sign": {"agree": 7, "disagree": 0, "too_close_to_tell": 2}, "on_each_pair's_order": {"agree": 33, "disagree": 0, "too_close_to_tell": 3}, "mean_difference": -0.0344, "mean_absolute_difference_as_percent_of_the_mean_size": 17.2, "mean_absolute_difference_in_changes_between_atoms_as_percent_of_their_mean_size": 20.3}}, "median minutes for one hole on 32 CPUs, with each functional starting from the last one's orbitals": {"PBEsol": 4.7, "r²SCAN": 4.7, "HSE06": 26.9}, "run_times": ["single points of the ground state in VASP, in PBEsol, then r²SCAN, then HSE06, 4 runs (197 to 198 atoms): 2,552 to 3,714 s each on 32 vCPUs (AMD EPYC, Intel Xeon).", "single points with a core hole in VASP, in PBEsol, then r²SCAN, then HSE06, 18 runs (197 to 198 atoms): 1,378 to 4,506 s each on 32 vCPUs (AMD EPYC, Intel Xeon).", "single points with a core hole in VASP, in PBEsol, then r²SCAN, 2 runs (197 atoms): 621 to 685 s each on 32 vCPUs (Intel Xeon)."]}